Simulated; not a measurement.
{"formula": "La2CuZn", "space_group": "P4/mmm", "property": "plasma frequency and Fermi velocity", "method": {"name": "r²SCAN", "program": "The DFT code and BoltzTraP2 26.3.1", "known_error": "In our tests on 28 metals, its plasma frequencies missed the measured ones by 13% in the median and were mostly too high, most of all in the magnets Fe and FeSn, at 1.7 and 2.6 times the measured."}, "notes": ["BoltzTraP2 interpolated the bands from 476 irreducible k-points. The sums over the Fermi surface are at 300 K, without spin–orbit coupling. The plasma frequency is Drude's, unscreened. All electrons are taken to have one mean free path λ, which isn't calculated. Correlations that make electrons heavier are left out."], "caution": "The crystal's structure or ground state is in some doubt; see the notes after the results.", "structure": {"cell": {"a": 3.707, "c": 7.389}, "sites": [["La", "2g", 0, 0, 0.2408], ["Cu", "1c", 0.5, 0.5, 0], ["Zn", "1d", 0.5, 0.5, 0.5]], "relaxed_in": "r²SCAN", "starting_structure": "a calculated one from the Alexandria database"}, "values": {"plasma_frequency_eV": 4.43, "rms_fermi_velocity_1e5_m_per_s": 4.08, "resistivity_times_mean_free_path_1e-16_ohm_m2": 13.0, "lowest_plasma_frequency_eV": 4.28, "highest_plasma_frequency_eV": 4.5, "resistivity_times_mean_free_path_along_best_axis_1e-16_ohm_m2": 12.2, "resistivity_times_mean_free_path_along_worst_axis_1e-16_ohm_m2": 14.9}, "ground_state": {"method": "r²SCAN", "program": "dft", "energy_above_hull_meV_per_atom": 32, "magnetic_order": "none"}, "notes_on_the_results": {"notes": ["The plasma frequency is 4.50 eV in the ab plane and 4.28 along c, with a root mean square of 4.43. On their own k-mesh, these sums have 1.14 states per eV and atom at the Fermi level.", "The resistivity times λ is 12.2 × 10⁻¹⁶ Ω m² in the ab plane and 14.9 along c, with a harmonic mean of 13.0.", "The remaining notes are on the crystal's structure and ground state.", "Learned potentials relaxed some other structures of this formula and put them higher, and DFT didn't calculate them, so one may still be lower."]}, "run_times": {"this_property": ["r²SCAN single point with band energies, 5 runs (4 atoms, 432 k-points): from 11 s (bands at 90 k-points) to 16 s (bands at 320 k-points) on 4 vCPUs (AMD EPYC), summing to 70 s.", "BoltzTraP2, band interpolation and Boltzmann transport, 3 runs (4 atoms, 5 bands): from 6 s (195 irreducible k-points) to 7 s (476 irreducible k-points) on 4 vCPUs (AMD EPYC), summing to 20 s.", "Together these used 6.0 vCPU-minutes."]}}